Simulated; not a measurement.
{"formula": "SrZrSe3", "space_group": "Pnma", "property": "quasiparticle band gap", "method": {"name": "G₀W₀ from r²SCAN, without phonons or spin–orbit coupling, but for the values that name the coupling", "program": "dft", "known_error": "In our tests on nine chalcogenides, nitrides and silicides of early transition metals, G₀W₀ from r²SCAN missed the measured gap by 0.15 eV on average, and was usually too wide."}, "notes": ["For the gap with spin–orbit coupling, each band edge is moved as the coupling moves it in r²SCAN.", "The DFT code gives the quasiparticle levels, and our own scripts extrapolate them in plane waves and k-points and interpolate them onto a denser mesh of k-points."], "structure": {"cell": {"a": 8.955, "b": 3.968, "c": 14.495}, "sites": [["Sr", "4c", 0.0619, 0.25, 0.1782], ["Zr", "4c", 0.3293, 0.25, 0.9429], ["Se", "4c", 0.2082, 0.25, 0.7813], ["Se", "4c", 0.3398, 0.25, 0.5139], ["Se", "4c", 0.4815, 0.25, 0.108]], "relaxed_in": "r²SCAN+rVV10", "starting_structure": "a calculated one from the Materials Project"}, "values": {"band_gap_eV": 1.07, "gap_type": "direct", "valence_top_at": "Γ", "conduction_bottom_at": "Γ", "least_direct_gap_eV": 1.07, "numerical_error_eV": 0.06, "quasiparticle_weight_at_valence_top": 0.76, "quasiparticle_weight_at_conduction_bottom": 0.76, "gap_between_the_same_states_in_r²SCAN_eV": 0.41, "gap_between_the_same_states_with_bare_exchange_eV": 6.3, "band_gap_with_spin_orbit_eV": 1.03, "least_direct_gap_with_spin_orbit_eV": 1.03}, "ground_state": {"method": "r²SCAN+rVV10", "program": "dft", "energy_above_hull_meV_per_atom": 0, "band_gap_eV": 0.39, "magnetic_order": "none"}, "notes_on_the_results": {"notes": ["G₀W₀ starts from r²SCAN without rVV10, whose gap on this structure is 0.41 eV.", "On 12 k-points, with the screening and the empty bands cut off at 100 eV, G₀W₀'s gap is an unconverged 0.88 eV. Extrapolating the mesh, from 6 and 12 points, changes that by −0.01 eV. Extrapolating the basis, by runs with harder PAW files and cutoffs of up to 260 eV on a coarser mesh, and by a remainder that is fitted to higher cutoffs in small cells, changes it by +0.20 eV. The numerical error is about ±0.06 eV, mostly from the basis."]}, "run_times": {"this_property": ["G₀W₀@r²SCAN quasiparticle energies with their ground state, 3 runs (20 atoms): from 28 s (6 k-points, 1,309 bands, 100 eV screening cutoff) to 71 s (2 k-points, 2,618 bands, 165 eV screening cutoff) on 16 vCPUs (AMD EPYC), summing to 2.7 min.", "G₀W₀@r²SCAN quasiparticle energies with their ground state, 2 runs (20 atoms, 2 k-points): 53 s (1,309 bands, 100 eV screening cutoff) and 76 s (1,398 bands, 105 eV screening cutoff) on 4 vCPUs (AMD EPYC).", "G₀W₀@r²SCAN quasiparticle energies with their ground state (20 atoms, 2 k-points, 5,042 bands, 260 eV screening cutoff): 2.9 min on 60 vCPUs (Intel Xeon).", "r²SCAN+rVV10 single point with band energies (20 atoms, 48 k-points, bands at 5 k-points): 10 s on 16 vCPUs (AMD EPYC).", "r²SCAN single point, 2 runs (20 atoms): 16 s (20 k-points) and 39 s (84 k-points) on 4 vCPUs (AMD EPYC).", "r²SCAN single point with band energies (20 atoms, 48 k-points, bands at 81 k-points): 24 s on 16 vCPUs (AMD EPYC).", "r²SCAN single point with band energies (20 atoms, 48 k-points, bands at 4 k-points): 22 s on 4 vCPUs (AMD EPYC).", "r²SCAN+SOC single point with band energies (20 atoms, 36 k-points, with a search for the band edges over many further k-points): 39 s on 16 vCPUs (AMD EPYC).", "Together these used 4.2 vCPU-hours."]}}